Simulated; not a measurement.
{"formula": "Fe4Pt5Ag", "space_group": "P4/mmm", "property": "magnetocrystalline anisotropy and orbital moments", "method": {"name": "r²SCAN with spin–orbit coupling, in the projected form, by second variation, summed by tetrahedra", "program": "dft", "known_error": "On 20 ferromagnetic metals in our tests, given their measured structures and orders, it had the measured easy direction for 16 and the anisotropy constant within a factor of two for 10, but another order can reverse its sign. r²SCAN has no unique form for spins that can tilt. On 60 random magnets with small cells, in the DFT code but with smearing, older PAW data and coarser k-meshes, the spin–orbit part in its multicollinear form, which we trust less, differed from the projected form's by a median of 21%, and had the other sign for 6. In the projected form, second variation came within 10% of self-consistent runs for 56 of the 58 of those that had both."}, "notes": ["The anisotropy field is 2K/M, the magnetic hardness is √(K/μ₀M²), and the bound on the energy product is for a coercivity as large as that field.", "With so heavy an element, second variation can be a third off a self-consistent result.", "The anisotropy is for 0 K, and includes the dipolar energy. We haven't tested the orbital moments against measurements.", "An element's sites are numbered as they come in the structure.", "The remaining notes are on the crystal's structure and ground state.", "r²SCAN puts the magnetic metals Cr, Fe and Co too low in energy beside many of their compounds, so one that has been made can seem unstable, most of all where that element is among its competing phases.", "r²SCAN can give a metal moments that are too large, or that the real one lacks, and can choose the wrong order."], "caution": "The crystal's structure or ground state is in some doubt; see the notes after the results.", "values": {"anisotropy_constant_MJ_per_m3": 6.8, "anisotropy_energy_meV_per_magnetic_atom": 1.5, "easy_axis": "c", "direction_is_clear_of_the_k_point_error": true, "anisotropy_field_T": 15, "magnetic_hardness_parameter": 2.48, "bound_on_the_energy_product_kJ_per_m3": 276, "spin_magnetisation_T": 1.18, "orbital_moments_μB": {"spins along c": {"Fe1": 0.068, "Fe2": 0.063, "Pt1": 0.08, "Pt2": 0.081, "Pt3": 0.054}, "spins along a": {"Fe1": 0.072, "Fe2": 0.056, "Pt1": 0.089, "Pt2": 0.085, "Pt3": 0.077}}}, "structure": {"cell": {"a": 2.754, "c": 18.959}, "sites": [["Fe", "2g", 0, 0, 0.0973], ["Fe", "2g", 0, 0, 0.2925], ["Pt", "1c", 0.5, 0.5, 0], ["Pt", "2h", 0.5, 0.5, 0.1947], ["Pt", "2h", 0.5, 0.5, 0.3861], ["Ag", "1b", 0, 0, 0.5]], "relaxed_in": "r²SCAN", "starting_structure": "a calculated one from the Alexandria database"}, "ground_state": {"method": "r²SCAN", "program": "dft", "energy_above_hull_meV_per_atom": 11, "magnetic_order": "ferromagnetic", "kind_of_order_is_decided_in_this_method": false}, "notes_on_the_results": {"notes": ["Spin–orbit coupling is added to the collinear state by second variation. In r²SCAN the spin moments within atomic spheres are Fe1 3.30, Fe2 3.32, Pt1 0.42, Pt2 0.41, Pt3 0.28 μB. The magnetic atoms are taken to be those of Fe1 and Fe2.", "The easy axis is c. Spins at right angles to it, along a, cost 1.53 meV per magnetic atom more, so K = 6.80 MJ/m³, to within about 0.25 from the k-points and how they are summed.", "In meV per magnetic atom, the energy along a less that along c is made of +1.60 from spin–orbit coupling in second variation with smearing, +0.00 from removing the smearing and −0.07 from the dipolar fields between the atoms (without a sample's shape). Half the change in each element's spin–orbit energy is Fe −0.43, Pt +1.79, Ag +0.02. That splits what two elements cause together equally between them, and would add up to the first part if second order were exact.", "Orbital moments are means over a site's atoms, projected on orthogonalised (Löwdin) atomic orbitals, in second variation, and positive where parallel to the atom's spin.", "The dipolar part is summed over the spin density of the run without spin–orbit coupling. It leaves out each atom's field on itself, taking an atom to be all the points that lie nearest to it.", "In its projected form, r²SCAN sees the spin density only along the direction that is being tested, so a tilt of the spins away from that direction has no exchange field.", "The finest k-mesh has 2,592 points. The directions' energies are summed on it by tetrahedra, which have no smearing but converge more slowly with the k-mesh. The density, the spin and orbital moments and the elements' shares have a Gaussian smearing of 0.1 eV. The PAW data and the cutoff, of 627 eV, are the defaults of the DFT code.", "The remaining notes are on the crystal's structure and ground state.", "The magnetic order is undecided, since the lowest states are too close to rank with confidence."]}, "run_times": {"this_property": ["r²SCAN single point (10 atoms, 324 k-points, spin-polarised): 68 s on 4 vCPUs (Intel Xeon).", "NumPy and SciPy, dipolar sum over the spin density: 11 s on 4 vCPUs (Intel Xeon).", "r²SCAN single point with force-theorem magnetic anisotropy, continued from the converged state, 2 runs (10 atoms, 324 k-points, spin-polarised): 3.8 min and 9.3 min (2,592-point k-mesh for the non-self-consistent bands) on 4 vCPUs (Intel Xeon).", "Together these used 58 vCPU-minutes."]}}